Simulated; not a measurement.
{"formula": "(NH4)2NaGaF6", "space_group": "Fm-3m", "property": "band gap", "method": {"name": "HSE06, without phonons or spin–orbit coupling, but for the values that name the coupling", "program": "dft"}, "structure": {"cell": {"a": 8.467}, "sites": [["Na", "4a", 0, 0, 0], ["Ga", "4b", 0.5, 0.5, 0.5], ["N", "8c", 0.25, 0.25, 0.25], ["H", "32f", 0.3195, 0.3195, 0.3195], ["F", "24e", 0.2762, 0, 0]], "relaxed_in": "r²SCAN", "starting_structure": "a calculated one from the Materials Project"}, "values": {"band_gap_eV": 8.44, "gap_type": "direct", "valence_top_at": "Γ", "conduction_bottom_at": "Γ", "least_direct_gap_eV": 8.44, "band_gap_with_spin_orbit_eV": 8.43}, "ground_state": {"method": "r²SCAN", "program": "dft", "energy_above_hull_meV_per_atom": 0, "band_gap_eV": 6.97, "magnetic_order": "none"}, "notes_on_the_results": {"notes": ["The gap with spin–orbit coupling is HSE06's, less the 0.01 eV that the coupling takes from the gap in r²SCAN on this structure."], "on_the_method": {"known_error": "In our tests on 19 halides to which it gave over 6 eV, HSE06 was 2 eV narrower than the measured gap on average."}}, "run_times": {"this_property": ["HSE06 single point (18 atoms, 4×4×4 k-mesh): 10 s on 16 vCPUs (AMD EPYC).", "r²SCAN+SOC single point with band energies (18 atoms, 4×4×4 k-mesh, with a search for the band edges over many further k-points): 6 s on 16 vCPUs (AMD EPYC).", "Together these used 4.3 vCPU-minutes.", "Of these, the runs added for a study of the band edges with spin–orbit coupling (methods run: r²SCAN+SOC) used 96 vCPU-seconds.", "A calculation may also rest on runs that weren't added for it."]}}